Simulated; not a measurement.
{"formula": "MgSnN2", "space_group": "Pna2_1", "property": "vacancy", "of": {"defect": "N vacancy", "site": ["N", "4a", 0.0852, 0.1276, 0.3843], "charge": 0}, "method": {"name": "r²SCAN supercell, relaxed in a fixed cell", "program": "dft", "known_error": "In 25 pure metals the vacancy's energy was 0.3 eV from the measured one on average and up to 1.1 eV off, and five vacancies other than O's in compounds with a gap were 0.2 to 1.1 eV too low; no alloy or metallic compound was checked, and of magnetic compounds only two oxides, whose O vacancies were 0.3 and 0.9 eV too high."}, "notes": ["It is in a supercell of 64 atoms that repeats every 10.6 Å.", "In the compound the chemical potential of N is at most its element's, and wherever it is lower, the vacancy costs less by as much.", "This functional tends to spread electrons that may really be localised, with a distortion and a deep level, and no starting structure was made to localise a single one.", "Only the neutral defect was calculated, though in a crystal with a gap a charged one may cost less.", "An element's sites are numbered in the order in which the structure lists them.", "The values leave out spin–orbit coupling.", "The remaining notes are on the crystal's structure and ground state.", "The gap in r²SCAN is typically 20 to 30% too narrow, by our tests."], "values": {"formation_energy_with_its_atom_put_in_its_element_eV": 1.9, "the_same_with_no_atom_moved_eV": 2.11, "element_as": "N₂ molecules", "change_of_net_moment_muB": null}, "structure": {"cell": {"a": 5.913, "b": 6.878, "c": 5.477}, "sites": [["Mg", "4a", 0.0831, 0.1246, 0], ["Sn", "4a", 0.0834, 0.6257, 0.0029], ["N", "4a", 0.0788, 0.6221, 0.382], ["N", "4a", 0.0852, 0.1276, 0.3843]], "relaxed_in": "r²SCAN", "starting_structure": "a calculated one from the Materials Project"}, "ground_state": {"method": "r²SCAN", "program": "dft", "energy_above_hull_meV_per_atom": 0, "magnetic_order": "none"}, "notes_on_the_results": {"notes": ["Of the sites that DFT relaxed, the cheapest is N2.", "Relaxing moves the nearest atoms: 2 Sn by 0.11 Å inwards; 2 Mg by 0.15 to 0.27 Å outwards.", "It has no moment in this cell, where both spins share an odd number of electrons equally, though a lone vacancy would have at least one unpaired. A state with 1.0 μB lies 0.11 eV lower in this cell. It was set aside, since it lies higher once each has its estimated correction for band filling. That estimate is rough for such a vacancy, so its moment is unsure. The crystal's gap in r²SCAN is 1.58 eV, and the vacancy leaves 1.0 electrons in the conduction band or near it. Electrons or holes crowd the band of so small a cell, and an estimate of that, 0.44 eV, has been taken off the energy. Even so, the vacancy's energy can lie 0.5 eV from a lone one's.", "A learned potential (PET-OMat) gave DFT its first guesses, and found no other low minimum by pushing the atoms around this vacancy. Also relaxed: N1, 0.10 eV higher (its largest move is Mg's 0.18 Å and its highest filled level lies about 2.0 eV above the valence band)."]}, "run_times": {"this_property": ["The learned potential PET-OMat, relaxations of a supercell with a vacancy (63 atoms, 2 defect positions): 32 s on 16 vCPUs (Intel Xeon).", "r²SCAN relaxation in a fixed cell, 5 runs (8 k-points, 5 steps): from 20 s (64 atoms) to 50 s (63 atoms, spin-polarised) on 16 vCPUs (AMD EPYC), summing to 2.7 min.", "r²SCAN single point, 6 runs (63 atoms): from 23 s (8 k-points, spin-polarised) to 36 s (3×3×3 k-mesh) on 16 vCPUs (AMD EPYC), summing to 2.9 min.", "r²SCAN single point, 4 runs: from 9 s (16 atoms, 32 k-points) to 93 s (63 atoms, 8 k-points) on 4 vCPUs (Intel Xeon), summing to 3.5 min.", "Together these used 1.9 vCPU-hours.", "Its runs, timed or not, include those on the perfect crystal, but not any shared ones behind its element's energy."]}}